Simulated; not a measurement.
{"formula": "SrIrO3", "space_group": "Pnma", "property": "dilute substitutional solute", "of": {"solute": "Co"}, "method": {"name": "r²SCAN supercell, relaxed in a fixed cell and corrected for its strain", "program": "dft", "known_error": "In pure non-magnetic metals, plain r²SCAN missed 22 measured heats of solution by 0.13 eV on average and up to 0.5, 32 changes of volume by 0.6 Å³ and up to 3.8, with transition metals' the worst, and 18 bindings with a vacancy by 0.07 eV and up to 0.2, and all three heats at saturation were 0.3 to 0.7 eV too high; no compound was checked; no magnet was checked in this functional."}, "notes": ["One atom of Co took the place of one of Ir or Sr or O in a ferromagnetic supercell of 80 atoms that repeats every 11.2 Å, and the atoms were relaxed in the fixed cell. Each of four unlike sites was calculated.", "An element's sites are numbered in the order in which the structure lists them.", "The values leave out spin–orbit coupling.", "The remaining notes are on the crystal's structure and ground state.", "A real form can lie above another if it is made at high pressure or temperature. DFT can also misrank two forms, as r²SCAN puts rutile above anatase, and hcp Co above bcc.", "Without a U, r²SCAN can turn an insulating oxide or halide with moments into a metal.", "r²SCAN can give a metal moments that are too large, or that the real one lacks, and can choose the wrong order."], "caution": "The crystal's structure or ground state is in some doubt; see the notes after the results.", "structure": {"cell": {"a": 5.594, "b": 7.883, "c": 5.581}, "sites": [["Sr", "4c", 0.0381, 0.25, 0.4932], ["Ir", "4a", 0, 0, 0], ["O", "4c", 0.4874, 0.25, 0.5751], ["O", "8d", 0.208, 0.5385, 0.7078]], "relaxed_in": "r²SCAN", "starting_structure": "a calculated one from the Materials Project"}, "values": {"replaces": "Ir", "heat_of_solution_from_its_element_eV": -1.75, "chemical_potential_of_the_replaced_atom_for_that_heat_from_its_element_eV": 0.0, "heat_of_solution_at_saturation_eV": -0.42, "change_of_volume_Å3_per_solute_atom": -2.3, "solute_moment_μB": 2.7}, "ground_state": {"method": "r²SCAN", "program": "dft", "energy_above_hull_meV_per_atom": 50, "magnetic_order": "ferromagnetic"}, "notes_on_the_results": {"notes": ["Its heat of solution on Ir is −1.75 eV, counted from ferromagnetic fcc Co (space group Fm-3m, lower in r²SCAN than its usual form), so dissolving it gives off heat. By these energies the host lies above a mixture of other phases, and so can't grow in equilibrium. The conditions that those would set stand in for its growth, with a chemical potential, counted from the element at 0 K, of 0.00 eV for Ir. The heat would be 0.35 eV on Sr, 3.85 eV on O1 and 4.05 eV on O2. At saturation the heat on Ir is −0.42 eV, with chemical potentials, counted from the elements at 0 K, of −1.33 eV for Co and 0.00 eV for Ir, in equilibrium with elemental Ir, solid IrO₂ from the Materials Project, solid Sr₅Ir₃O₁₂ (structure by analogy) and solid SrCo₂O₄ (structure by analogy). That heat depends on how stable solid Sr₅Ir₃O₁₂ and solid SrCo₂O₄ really are, for which only a predicted structure was used. With little or no cost even then, it may dissolve far beyond the dilute limit, or form a compound that isn't listed. The host lies 39 meV per atom above its competing phases of other formulas, and is taken as level with them for the chemical potentials, which is a convention: setting them by the host and some of those phases could move a heat by many times that much. r²SCAN puts the magnetic metal Co too low in energy beside many of its compounds, so a heat that is counted from it may be some tenths of an eV too high, above all where the solute loses its moment.", "With the Co on Ir, relaxing moves the nearest atoms: 6 O by 0.01 Å outwards. The Co stays on the site, and as nearest neighbours has 6 O at 2.03 Å. By the cell's stress and the host's bulk modulus, each atom of Co would shrink the crystal by 2.3 Å³, or 18% of a mean atom's volume. The Co has a moment of 2.69 μB, along the host's. It changes the crystal's net moment by +4.26 μB.", "On Sr the Co would change the volume by −10.0 Å³, has a moment of 2.54 μB along the host's, and has 9 O at 2.01 to 3.11 Å. On O1 it would change the volume by +9.9 Å³, ends 1.00 Å off the site, has a moment of 1.84 μB along the host's, and has 3 O at 2.06 to 2.22 Å and 2 Ir at 2.32 Å. On O2 it would change the volume by +10.9 Å³, ends 0.87 Å off the site, has a moment of 1.74 μB along the host's, and has 2 O at 1.96 to 2.10 Å and 2 Ir at 2.28 Å.", "No site between the atoms was calculated. Each cell was relaxed again after the Co had been pushed 0.3 Å off its place, so that no symmetry could hold it. That gained no more than 0.02 eV. A lower form may still have been missed. Zero-point motion and the entropy of vibrations are left out.", "The remaining notes are on the crystal's structure and ground state.", "The crystal lies 50 meV per atom above another structure of this formula, one built by analogy with a form of CaIrO₃, in space group Cmcm.", "The moments vanish in a run with spin–orbit coupling, so the magnetic order that is given may exist only without it."]}, "run_times": {"this_property": ["Choice of a supercell: 2 s on 16 vCPUs (AMD EPYC).", "r²SCAN single point (20 atoms, 576 k-points, spin-polarised): 1.7 min on 4 vCPUs (Intel Xeon 6975P-C).", "r²SCAN single point, 14 runs (spin-polarised): from 33 s (20 atoms, 576 k-points) to 19 min (80 atoms, 144 k-points) on 16 vCPUs (AMD EPYC), summing to 62 min.", "r²SCAN relaxation in a fixed cell, 14 runs (80 atoms, 16 k-points, spin-polarised): from 89 s (5 steps) to 7.9 min (15 steps) on 16 vCPUs (AMD EPYC), summing to 45 min.", "Together these used 29 vCPU-hours.", "Its runs, timed or not, include those on the perfect crystal, but not any shared ones behind its elements' energies and its competing phases."]}}